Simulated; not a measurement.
{"formula": "MnTiSb2O8", "space_group": "Cmmm", "property": "dielectric response", "method": {"name": "r²SCAN+U (U = 1.7 eV on Mn and 1.4 eV on Ti) finite displacements for the vibrations and the Born charges, by forces and Berry phases, and HSE06 perturbation theory for the electronic permittivity, at 0 K, in its magnetic order and averaged over that order's domains", "program": "dft", "known_error": "In our tests of this method on magnetic insulators in which HSE06 gave a value, most of them with a U, the electronic permittivity was typically 5% from the measured one (12 crystals, whose mean errors reached 10%), and the static one typically 7% (15, many measured at room temperature, whose mean errors reached 21%)."}, "notes": ["Perturbation theory here doesn't take r²SCAN with spin, so the electronic permittivity is HSE06's, on the same structure.", "The indices and the reflectance, at normal incidence, hold well below the gap and above the vibrations, and the polarisability is by Clausius and Mossotti's relation. A single permittivity is a mean over directions, and the single index and the reflectance follow from the mean electronic permittivity. The principal indices are listed lowest first, and the birefringence is their spread.", "Tensors have x along a and y in the plane of a and b, and a Born tensor is that of the atom at its site's listed position, with a row for each direction of the field. An element's sites are numbered in the structure's order.", "The listed frequencies are harmonic, at Γ and transverse, with each degenerate set given once. Stability away from Γ wasn't calculated.", "The values leave out spin–orbit coupling.", "The remaining notes are on the crystal's structure and ground state.", "In our tests on oxides of divalent Mn or Ni, the gap in r²SCAN with a U was mostly too narrow, by up to 1.8 eV.", "r²SCAN+U can choose the wrong magnetic order, or give one to a crystal that really has none."], "caution": "Some of these results are doubtful; see the notes after them.", "values": {"static_permittivity": 19.0, "electronic_permittivity": 4.59, "ionic_permittivity": 14.4, "refractive_index": 2.14, "principal_refractive_indices": [2.038, 2.182, 2.207], "birefringence": 0.169, "reflectance_below_the_gap": 0.132, "electronic_polarisability_Å3_per_formula_unit": 17.9, "static_permittivity_tensor": [[19.4, 0, 0], [0, 21.8, 0], [0, 0, 15.7]], "electronic_permittivity_tensor": [[4.76, 0, 0], [0, 4.15, 0], [0, 0, 4.87]], "born_charges_e": [{"site": "Mn", "mean": 2.53, "tensor": [[2.0, 0, 0], [0, 2.58, 0], [0, 0, 3.01]]}, {"site": "Ti", "mean": 5.83, "tensor": [[6.3, 0, 0], [0, 5.51, 0], [0, 0, 5.68]]}, {"site": "Sb", "mean": 5.17, "tensor": [[5.85, 0, 0], [0, 4.02, 0], [0, 0, 5.63]]}, {"site": "O1", "mean": -2.07, "tensor": [[-1.4, 0, 0], [0, -2.03, 0], [0, 0, -2.77]]}, {"site": "O2", "mean": -2.32, "tensor": [[-1.44, 0, 0], [0, -3.45, 0], [0, 0, -2.08]]}, {"site": "O3", "mean": -2.48, "tensor": [[-3.58, 0, 1.17], [0, -1.29, 0], [1.05, 0, -2.56]]}], "infrared_active_frequencies_cm-1": [153, 168, 194, 219, 255, 298, 309, 326, 375, 385, 472, 499, 517, 564, 575, 599, 693], "permittivity_that_each_adds": [0.08, 0.01, 1.21, 4.1, 2.76, 0.0, 0.84, 0.47, 2.66, 0.09, 0.09, 0.21, 0.38, 0.37, 0.05, 1.02, 0.06], "other_optical_frequencies_cm-1": [129, 144, 200, 278, 286, 292, 335, 393, 416, 475, 536, 543, 598, 629, 669, 779], "highest_polar_longitudinal_frequency_cm-1": 831}, "structure": {"cell": {"a": 6.527, "b": 6.781, "c": 6.213}, "sites": [["Mn", "2a", 0, 0, 0], ["Ti", "2d", 0, 0, 0.5], ["Sb", "4l", 0, 0.5, 0.2507], ["O", "4i", 0, 0.3141, 0], ["O", "4j", 0, 0.3044, 0.5], ["O", "8o", 0.2008, 0, 0.2716]], "relaxed_in": "r²SCAN+U (U = 1.7 eV on Mn and 1.4 eV on Ti)", "starting_structure": "a calculated one from the Alexandria database"}, "ground_state": {"method": "r²SCAN+U", "program": "dft", "energy_above_hull_meV_per_atom": 23, "magnetic_order": "antiferromagnetic"}, "notes_on_the_results": {"notes": ["Of the 14.4 that the ions add to the mean permittivity, 4.10 comes from the vibration at 219 cm⁻¹ (kinetic energy 54% O, 32% Mn and 14% Ti), 2.76 from that at 255 cm⁻¹ (78% O and 17% Ti) and 2.66 from that at 375 cm⁻¹ (65% O and 31% Ti). The lowest vibration that adds 0.1 or more is at 194 cm⁻¹ (53% Ti and 44% Mn), and adds 1.21. The polar vibrations' mean frequency, weighted by what each adds and taken over inverse squares, is 267 cm⁻¹.", "The lowest optical vibration's kinetic energy is 100% O, and the highest one's 99% O.", "Where the gap without exact exchange is narrow or closed, as it is here, HSE06's electronic permittivity can be far off.", "The structure's symmetry forbids piezoelectricity.", "For comparison, the crystal was relaxed again and calculated wholly in PBEsol, with a U of 3.9 eV on Mn. Its volume there is 0.4% larger. Its gap on the k-mesh is then 0.74 eV. That gives a mean electronic permittivity of 5.71 and a static one of 21.9, with the lowest vibration at 121 cm⁻¹. That relaxation, and any run in PBEsol with phonons or Berry phases, count in this record's times, but not in its values."]}, "run_times": {"this_property": ["r²SCAN+U finite-difference Γ-point phonons with their ground state (24 atoms, 96 k-points, spin-polarised): 12 min on 16 vCPUs (AMD EPYC).", "r²SCAN+U single point with Berry-phase polarisation, 22 runs (24 atoms, 200 k-points, spin-polarised): 25 to 97 s each on 16 vCPUs, summing to 23 min.", "HSE06 single point (24 atoms, 36 k-points, spin-polarised): 67 s on 16 vCPUs (AMD EPYC).", "HSE06 DFPT permittivity and Born charges with their ground state (24 atoms, 36 k-points, further k-points of its own for the field's response, spin-polarised): 10 min on 32 vCPUs (AMD EPYC).", "PBEsol+U single point (24 atoms, 32 k-points, spin-polarised): 19 s on 4 vCPUs (AMD EPYC).", "PBEsol+U single point (24 atoms, 128 k-points, spin-polarised): 13 s on 16 vCPUs (AMD EPYC).", "PBEsol+U relaxation (24 atoms, 72 k-points, spin-polarised, 6 steps): 12 s on 16 vCPUs (AMD EPYC).", "PBEsol+U single point with band energies, 2 runs (24 atoms, 128 k-points, spin-polarised): 19 s (bands at 20 k-points) and 37 s (bands at 132 k-points) on 16 vCPUs (AMD EPYC).", "PBEsol+U DFPT Γ-point phonons, permittivity and Born charges with their ground state (24 atoms, 96 k-points, further k-points of its own for the field's response, spin-polarised): 4.5 min on 16 vCPUs (AMD EPYC).", "Together these used 17 vCPU-hours."]}}